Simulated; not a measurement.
{"material": "amorphous Al₆₇Hf₃₃ oxide", "nominal_atomic_percent": {"Al": 25.14, "Hf": 12.38, "O": 62.48}, "how_its_cells_were_made": "The learned potential PET-MAD-S 1.6 cooled 6 melts of about 100 atoms (starting temperature 3900 to 4400 K) at 87 to 97 K/ps, with its pressure corrected to DFT's, to 45% of their starting temperature, and then to 300 K in a few ps. VASP, in r²SCAN+rVV10 without spin, then relaxed each glass's atoms and volume at 0 K. Springs kept the hot anions from pairing. So fast a quench leaves more disorder than a real glass has, and the composition may really crystallise or unmix.", "cell": "Number 4 of 6. One cell's values scatter about the glass's.", "atoms_in_the_cell": {"Al": 26, "Hf": 13, "O": 65}, "structure": {"method": "A learned potential's quench, last relaxed in r²SCAN+rVV10 by our DFT code.", "cubic_cell_side_angstrom": 10.694, "positions_angstrom": {"Al": [[1.62, 2.01, 0.71], [9.79, 2.88, 4.09], [7.23, 0.23, 9.84], [0.28, 4.79, 5.52], [7.34, 1.48, 5.03], [5.1, 8.89, 1.93], [4.64, 5.14, 0.23], [5.35, 9.51, 4.95], [9.44, 4.79, 9.44], [9.02, 7.11, 6.07], [4.68, 1.69, 4.91], [5.87, 3.58, 2.81], [1.02, 7.98, 1.31], [3.52, 4.35, 6.01], [9.91, 2.07, 8.52], [1.56, 5.39, 10.6], [0.98, 10.55, 7.45], [8.46, 8.61, 1.19], [8.2, 4.02, 6.78], [3.47, 0.45, 7.13], [4.97, 2.07, 0.28], [10.05, 7.06, 3.28], [3.02, 7.57, 9.4], [2.05, 1.88, 4.23], [6.19, 6.44, 5.74], [6.88, 5.87, 9.01]], "Hf": [[1.2, 4.33, 2.58], [2.3, 9.72, 4.7], [1.84, 7.13, 6.64], [3.09, 10.29, 10.54], [5.66, 2.84, 8.14], [6.72, 6.33, 1.99], [10.0, 10.69, 0.0], [5.3, 8.55, 7.73], [9.69, 10.07, 3.93], [4.0, 6.59, 3.65], [8.67, 10.25, 7.43], [8.26, 2.83, 1.45], [10.12, 7.7, 9.07]], "O": [[4.61, 7.19, 1.76], [2.6, 7.64, 4.83], [6.17, 6.02, 10.61], [9.25, 9.96, 2.05], [0.57, 8.4, 2.97], [9.59, 3.72, 8.03], [1.92, 5.08, 6.24], [0.02, 5.59, 3.9], [6.76, 9.95, 8.17], [8.51, 1.03, 8.86], [4.98, 3.62, 10.09], [9.99, 3.31, 2.38], [3.2, 5.93, 10.17], [1.37, 7.68, 8.63], [1.89, 2.35, 2.48], [1.07, 6.2, 1.41], [5.99, 0.37, 4.72], [10.35, 1.02, 7.17], [0.13, 1.82, 10.03], [8.43, 10.57, 5.51], [10.46, 9.83, 8.78], [3.55, 7.29, 7.65], [9.27, 8.05, 4.57], [7.06, 4.32, 8.21], [4.79, 1.48, 6.8], [2.48, 0.03, 8.52], [0.22, 5.7, 9.56], [0.8, 3.19, 4.56], [6.18, 8.25, 5.8], [6.8, 8.48, 1.77], [6.15, 6.53, 3.86], [7.41, 4.42, 2.51], [10.29, 8.39, 0.3], [8.56, 6.32, 9.22], [2.73, 5.15, 3.44], [7.82, 5.8, 6.07], [10.52, 6.32, 6.51], [4.9, 4.8, 1.98], [1.56, 3.81, 0.56], [2.06, 0.69, 6.14], [0.75, 0.26, 4.03], [4.61, 10.29, 1.07], [1.06, 9.11, 6.3], [3.38, 2.93, 4.98], [9.38, 3.87, 5.46], [5.79, 1.24, 9.64], [7.34, 2.43, 6.57], [8.26, 1.04, 0.55], [3.42, 0.63, 4.08], [8.63, 3.89, 10.63], [2.36, 8.41, 0.29], [6.09, 2.32, 1.61], [5.99, 2.78, 4.34], [4.26, 3.95, 7.51], [6.11, 6.78, 7.77], [4.41, 8.9, 3.61], [8.65, 1.6, 3.78], [4.27, 8.9, 9.44], [3.26, 1.64, 0.11], [8.2, 9.42, 10.28], [8.98, 8.26, 7.4], [8.77, 6.99, 2.01], [4.09, 9.66, 6.29], [4.59, 5.66, 5.46], [1.23, 0.14, 0.77]]}}, "density": {"method": "The volume that VASP's r²SCAN+rVV10 gave after the learned potential's quench.", "known_error": "It was 4% from the measured density (root mean square) in 45 oxide glasses and dense films.", "g_per_cm3": 5.51}, "thermal_conductivity": {"method": "Calculated by the harmonic theory of Allen and Feldman, in r²SCAN+rVV10 without spin, by our plane-wave PAW DFT code. That relaxed the cell's atoms again at its volume, to 0.003 eV/Å, and found its force constants by perturbation theory, at 500 eV and Γ. They were interpolated to 4×4×4 wavevectors, with the long-ranged forces of the Born charges. A mode's diffusivity sums its couplings to the others by the heat flux, and we gave that sum's delta function a Gaussian's standard deviation of 1.3 meV, which is four spacings of the lower half of the modes. The modes have Bose–Einstein statistics, and the structure is frozen at every temperature. Anharmonicity, the long free paths of sound waves, any electrons' heat and a film's interfaces are left out.", "known_error": "It usually reads low, and it failed its check on films. For about 55 bulk oxide glasses at room temperature, it gave a median 0.8 of the measured value, and 0.65 to 1.1 for eight in ten. About a quarter of those were measured as diffusivities, which we multiplied by our own heat capacities. For 19 oxide and nitride films the median was 0.8 too, but that range was 0.5 to 1.6, and it predicted the changes between one laboratory's films no better than assuming none. In–Zn and In–Ga–Zn oxides read 0.45 to 0.75, and no oxide of Hf or Zr could be checked. Other temperatures are nearly unchecked, and the cold values can be much lower still, as Si₃N₄'s was at 100 K.", "at_300_k_w_per_m_k": 0.927, "along_x_y_and_z_at_300_k_w_per_m_k": [0.96, 0.938, 0.884], "by_temperature_w_per_m_k": {"100 K": 0.372, "150 K": 0.565, "200 K": 0.721, "250 K": 0.839, "300 K": 0.927, "400 K": 1.04, "500 K": 1.11, "600 K": 1.15}}, "dielectric_response": {"method": "Perturbation theory in r²SCAN+rVV10 by our DFT code, on a shifted 2×2×2 mesh, with the ions' part from the harmonic modes at Γ. One soft mode can dominate that part in a cell.", "known_error": "These weren't themselves checked against measurements. In 356 oxide cells both constants were a median 2% above those of a method in VASP, whose static constant erred by about 25% against measured oxides. That one was 1.6 to 1.8 times too high for five of nine films with much La or Zr, and only 0.4 to 0.6 of the four highest measured constants, those of Nb₂O₅, SrTa₂O₆, LaLuO₃ and a bismuth borate.", "electronic_dielectric_constant": 3.29, "static_dielectric_constant": 11.7, "mean_born_charges_e": {"Al": 2.81, "Hf": 4.51, "O": -2.03}}, "run_times": ["r²SCAN+rVV10 relaxation, perturbation theory with a field and Allen–Feldman sums in our DFT code (104 atoms): 534 s on 16 vCPUs (AMD EPYC)."]}